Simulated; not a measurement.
{"formula": "Sr2PtAu3Sn4", "space_group": "P-4m2", "property": "optical response and colour of a metal", "method": {"name": "r²SCAN", "program": "dft", "known_error": "In our tests on 21 metals, its reflectance near 633 nm missed the measured one by 4 percentage points in the median, but by 19 to 28 in copper, TiN and AuAl₂, and in an earlier test by 38 in VN."}, "notes": ["The spectrum is that of independent particles, without local fields or spin–orbit coupling. The free electrons' damping isn't calculated, but taken as 0.1 eV. The transitions between bands are smeared by 0.1 eV, and their lifetimes, which would smooth peaks and dips, are left out.", "A reflectance is a flat surface's at normal incidence, and the colour is that of its mirror reflection in daylight. They and ε are means over polarisations. The film is free-standing and has that mean ε, and the sunlight is AM1.5G. The sphere is far smaller than the wavelength, and a value for a range is a mean over photon energy. The dip is the lowest clear local minimum from 390 to 750 nm, and its place is only rough.", "r²SCAN puts the filled d bands of Au too high, so any transitions from them begin too low, in a true metal by some tenths of an eV.", "The lowest plasmon is taken as the first energy at which ε₁ rises through zero with an ε₂ under 2, or under 5 if that zero is sharp. The strongest peak of energy loss can lie far higher. Over 8 eV ε₁ often grazes zero, so the plasmon can be many eV wide, and another zero could have counted. Its energy hasn't been tested against measurement."], "values": {"unscreened_plasma_energy_of_free_electrons_eV": 5.12, "least_unscreened_plasma_energy_over_polarisations_eV": 3.71, "polarisation_of_plasmon_and_onset": "across c", "lowest_plasmon_eV": 11.91, "interband_onset_eV": null, "reflectance_percent": {"450 nm": 45, "550 nm": 57, "633 nm": 59, "650 nm": 59}, "permittivity_at_633_nm": {"ε1": -6.3, "ε2": 15}, "dip_in_reflectance": {"wavelength_nm": 430, "reflectance_percent": 44}, "interband_ε2": {"0.5 eV": 60, "0.75 eV": 35, "1 eV": 27, "1.25 eV": 22, "1.5 eV": 16, "2 eV": 15, "3 eV": 10, "5 eV": 6.2}, "plasmonic_quality_−ε1/ε2_at_633_nm": 0.41, "colour_CIELAB": {"L*": 80, "a*": 0, "b*": 11, "C*": 11}, "sunlight_absorbed_by_an_opaque_piece_percent": 36, "daylight_through_a_10_nm_film_percent": 35, "width_of_hyperbolic_range_eV": 0.0, "absorption_of_a_small_sphere_in_water_um2_per_um3": {"400 to 700 nm": 23, "700 to 1350 nm": 6.0}, "mean_interband_ε2_from_800_to_2500_nm": 29}, "structure": {"cell": {"a": 4.712, "c": 11.144}, "sites": [["Sr", "2g", 0, 0.5, 0.2372], ["Pt", "1a", 0, 0, 0], ["Au", "1b", 0.5, 0.5, 0], ["Au", "2g", 0, 0.5, 0.6387], ["Sn", "1c", 0.5, 0.5, 0.5], ["Sn", "1d", 0, 0, 0.5], ["Sn", "2g", 0, 0.5, 0.8799]], "relaxed_in": "r²SCAN", "starting_structure": "a calculated one from the Alexandria database"}, "ground_state": {"method": "r²SCAN", "program": "dft", "energy_above_hull_meV_per_atom": 35, "magnetic_order": "none"}, "notes_on_the_results": {"notes": ["The free electrons' plasma energy is 5.12 eV (5.7 across c and 3.7 along c). The plasmon is given for light polarised across c, where the crystal conducts best. With the transitions between bands, the lowest plasmon lies at 11.91 eV, where that polarisation's ε₁ rises through zero and ε₂, with the free electrons' part, is 1.0.", "Up to 8 eV, the mean ε₂ of the transitions between bands has a local peak of 11 at 3.0 eV. For light polarised across c, the ε₂ of the transitions between bands is already over 1 at 0.3 eV, the lowest energy that is looked at, so no onset is given. A clear window, in which it stays under 1 just above the plasmon, is looked for only where the plasmon lies under 5 eV.", "At 633 nm, depending on the polarisation, it reflects 60% across c and 58% along c, a contrast of 2 points.", "The absorption of a small sphere of it in water has no strong, clear peak between 0.5 and 5 eV, but rises to 77 μm² per μm³ by 5 eV. The sphere's plasmon needs ε₁ near −3.5 and a small ε₂.", "From 2.39 eV to 3.37 eV, ε₁ is negative for one polarisation and positive for another, and that is the widest of several such stretches. But to count as hyperbolic it has to be larger in size than ε₂ in both, and no such range is 0.05 eV wide. Within that stretch it comes nearest at 2.63 eV, where ε is −4.1 + 8.7i across c and 3.8 + 8.0i along c."]}, "run_times": {"this_property": ["r²SCAN single point with independent-particle optics (10 atoms, 256 k-points, 128-point k-mesh for the optics, 162 bands, k·p interpolation between the k-points): 2.1 min on 4 vCPUs (AMD EPYC)."]}}